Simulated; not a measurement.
{"formula": "Rb3Tl2O4", "space_group": "C2/c", "property": "relaxed structure and formation energy", "method": {"name": "r²SCAN", "program": "our DFT code", "known_error": "On oxides and halides in our tests, it missed measured formation enthalpies by 0.07 eV per atom and volumes by 1% on average. Its competing phases and elements may have used any of our builds. Put on one zero, their energies agreed within 0.13 meV per atom in nine of ten, but about one magnetic run in fifty ended in another state."}, "notes": ["A learned potential took the relaxation's first steps, and DFT finished it. No distortion of lower symmetry was looked for, except any that an order of spins or orbitals brings, so the crystal may be unstable against one.", "The values with spin–orbit coupling rest on a further run, with no atom moved. All the others leave it out. In our tests on six compounds, our DFT code and VASP differed by 0.01 eV per atom on average in the coupling's effect on the formation energy.", "The hull is built from a list of measured and predicted phases of these elements, in the same method. Most of those were relaxed by a learned potential and then loosely by DFT, which in a few left the potential's cell as it was.", "Without spin–orbit coupling, which lowers free atoms of Tl, Pb, Bi and Po, the cohesive energy is too high.", "The states at the Fermi level are averaged over about 0.1 eV.", "A label such as Rb1 counts that element's sites, in the structure's order.", "The formation energy is relative to bcc Rb, hcp Tl and O₂ molecules.", "Our list of phases has no other structure of this formula, so none was compared."], "values": {"formation_energy_eV_per_atom": -1.069, "energy_above_hull_meV_per_atom": 77, "cohesive_energy_eV_per_atom": 3.04, "band_gap_eV": 0.0, "states_at_fermi_level_per_eV_per_atom": 0.19, "unenhanced_sommerfeld_coefficient_mJ_per_K2_per_mol_of_atoms": 0.45, "density_g_per_cm3": 5.86, "volume_Å3_per_atom": 22.96, "magnetic_order": "none", "formation_energy_with_spin_orbit_eV_per_atom": -1.055, "band_gap_with_spin_orbit_eV": 0.0, "states_at_fermi_level_with_spin_orbit_per_eV_per_atom": 0.19, "dimensions_of_bonding": 3, "is_polar": false, "nearest_neighbours_Å": {"Tl–O": 2.22, "Rb–O": 2.84}, "neighbours": {"Rb1": "6 O (4 at 2.97 and 2 at 3.04 Å)", "Rb2": "5 O (4 at 2.84 to 3.02 and 1 at 3.46 Å) and 1 Rb at 3.43 Å", "Tl": "4 O (2 at 2.22, 1 at 2.25 and 1 at 2.28 Å) [TlO₄, with angles of 88 to 130°]", "O1": "2 Tl at 2.22 and 2.28 Å (92° apart) and 4 Rb (3 at 2.84 to 3.02 and 1 at 3.46 Å)", "O2": "2 Tl at 2.22 and 2.25 Å (124° apart) and 4 Rb at 2.87 to 3.04 Å"}, "shortest_distances_of_other_pairs_Å": {"Tl–Tl": 3.24, "Rb–Tl": 3.57}, "lowest_mixture_of_other_formulas": [{"formula": "RbTlO2", "space_group": "R-3m", "share_of_atoms": 0.444, "formation_energy_eV_per_atom": -1.12, "structure_is_from": "the Materials Project"}, {"formula": "Rb3TlO3", "space_group": "P2_1/c", "share_of_atoms": 0.389, "formation_energy_eV_per_atom": -1.206, "structure_is_from": "the Materials Project"}, {"formula": "RbTlO", "space_group": "C2/m", "share_of_atoms": 0.167, "formation_energy_eV_per_atom": -1.078, "structure_is_from": "the Materials Project"}], "energy_above_that_mixture_meV_per_atom": 77}, "structure": {"cell": {"a": 12.011, "b": 10.798, "c": 6.38, "beta": 92.88}, "sites": [["Rb", "4e", 0, 0.0788, 0.25], ["Rb", "8f", 0.1094, 0.3175, 0.5494], ["Tl", "8f", 0.2326, 0.1072, 0.9266], ["O", "8f", 0.1217, 0.2687, 0.0158], ["O", "8f", 0.1871, 0.0666, 0.5873]], "relaxed_in": "r²SCAN", "before_relaxation": {"source": "a calculated one from the Alexandria database", "space_group": "C2/c", "cell": {"a": 12.107, "b": 10.888, "c": 6.632, "beta": 92.74}, "sites": [["Rb", "4e", 0, 0.0819, 0.25], ["Rb", "8f", 0.1102, 0.3189, 0.559], ["Tl", "8f", 0.2322, 0.1077, 0.924], ["O", "8f", 0.1203, 0.2709, 0.0066], ["O", "8f", 0.1893, 0.0649, 0.5915]]}}, "notes_on_the_results": {"notes": ["Through its 4 O, Tl shares an edge with 1 Tl, and corners with 2 Tl (Tl–O–Tl 124°). That count leaves out Rb.", "The relaxed crystal is itself among the listed phases, one from Alexandria.", "No moments survive from a start with parallel spins.", "It has no gap, as the valence and conduction bands overlap, by at least 0.66 eV.", "With spin–orbit coupling it has no gap, as the valence and conduction bands overlap by at least 0.66 eV. Without it there is none, as they overlap by at least 0.66 eV. The two overlaps come from different k-points, so a change in them needn't all be the coupling's."]}, "run_times": {"relaxation_and_ground_state": ["The learned potential PET-MAD, first guess at the structure, which DFT may not use (18 atoms): 15 s on 4 vCPUs (AMD EPYC).", "Our DFT code, r²SCAN single point (18 atoms, 30 k-points, spin-polarised): 39 s on 4 vCPUs (Intel Xeon).", "Our DFT code, r²SCAN single point, 3 runs (18 atoms): from 10 s (90 k-points, light settings) to 19 s (90 k-points, spin-polarised, light settings) on 16 vCPUs (Intel Xeon), summing to 44 s.", "Our DFT code, r²SCAN relaxation (18 atoms, 90 k-points, 5 steps): 18 s on 16 vCPUs (Intel Xeon).", "Our DFT code, r²SCAN single point with band energies, 3 runs (18 atoms, 120 k-points): from 10 s (bands at 27 k-points) to 23 s (bands at 150 k-points) on 16 vCPUs (Intel Xeon), summing to 43 s.", "Our DFT code, r²SCAN single point with density of states (18 atoms, 54 k-points, 432-point k-mesh for the density of states): 18 s on 16 vCPUs (Intel Xeon).", "Our DFT code, r²SCAN+SOC single point with density of states (18 atoms, 54 k-points, 432-point k-mesh for the density of states): 82 s on 16 vCPUs (Intel Xeon).", "Our DFT code, r²SCAN+SOC single point with band energies (18 atoms, 54 k-points, bands at 12 k-points): 41 s on 16 vCPUs (Intel Xeon).", "Together these used 69 vCPU-minutes."]}}